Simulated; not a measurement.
{"formula": "K2CaCu2Br6", "space_group": "C2/m", "property": "Bader charges", "method": {"name": "r²SCAN+rVV10, with Bader's analysis of the density", "program": "our DFT code", "known_error": "In our tests on over 100 crystals, our DFT code's and VASP's mean charges of an element differed by 0.01 e in the median, and by about 0.3 e at most, in perchlorates, where our DFT code's match a calculation with all the electrons."}, "notes": ["A Bader charge is not an oxidation state: in a salt it's usually smaller, and in an alloy it also counts how the atoms share the space.", "Our own script averages the atoms' charges, and gives any maximum of the density on a bond between two like atoms of a non-metal or metalloid to those atoms.", "The remaining notes are on the crystal's structure and ground state.", "r²SCAN binds monovalent Cu in halides too weakly against divalent Cu and the metal, by 0.3 to 0.5 eV for each Cu atom in our tests against measurement. So it makes the real CuCl, CuBr and CuI unstable, and halides with less Cu too stable.", "r²SCAN+rVV10 puts Cu's and Ag's filled d levels too high, so such a compound's gap is typically 1 to 2 eV too narrow, and can close."], "structure": {"cell": {"a": 13.244, "b": 7.679, "c": 7.692, "beta": 121.38}, "sites": [["K", "4i", 0.2382, 0, 0.7066], ["Ca", "2a", 0, 0, 0], ["Cu", "4i", 0.4533, 0, 0.3038], ["Br", "4i", 0.2458, 0, 0.133], ["Br", "8j", 0.0617, 0.2493, 0.3173]], "relaxed_in": "r²SCAN+rVV10", "starting_structure": "a calculated one from the Alexandria database"}, "values": {"mean_charges_e": {"K": 0.87, "Ca": 1.55, "Cu": 0.5, "Br": -0.71}, "mean_basin_volumes_Å3": {"K": 23.6, "Ca": 13.6, "Cu": 16.4, "Br": 40.0}}, "ground_state": {"method": "r²SCAN+rVV10", "program": "our DFT code", "energy_above_hull_meV_per_atom": 68, "magnetic_order": "none"}, "run_times": {"this_property": ["Our DFT code, r²SCAN+rVV10 single point with Bader charges (11 atoms, 5×5×5 k-mesh): 11 s on 16 vCPUs (Intel Xeon)."]}}